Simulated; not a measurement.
{"formula": "CsLiBaP2O7", "space_group": "P2_1/c", "property": "relaxed structure and formation energy", "method": {"name": "r²SCAN", "program": "dft", "known_error": "On oxides and halides in our tests, it missed measured formation enthalpies by 0.07 eV per atom and volumes by 1% on average. Its competing phases and elements may have used any of our builds. Put on one zero, their energies agreed within 0.13 meV per atom in nine of ten, but about one magnetic run in fifty ended in another state."}, "notes": ["A learned potential took the relaxation's first steps, and DFT finished it. No distortion of lower symmetry was looked for, except any that an order of spins or orbitals brings, so the crystal may be unstable against one.", "The hull is built from a list of measured and predicted phases of these elements, in the same method. Most of those were relaxed by a learned potential and then loosely by DFT, which in a few left the potential's cell as it was.", "A label such as P1 counts that element's sites, in the structure's order.", "Our list of phases has no other structure of this formula, so none was compared.", "The gap in r²SCAN is typically 20 to 30% too narrow, by our tests."], "structure": {"cell": {"a": 7.106, "b": 10.838, "c": 10.732, "beta": 105.66}, "sites": [["Cs", "4e", 0.2467, 0.1727, 0.0042], ["Li", "4e", 0.3362, 0.7413, 0.6414], ["Ba", "4e", 0.195, 0.5577, 0.8781], ["P", "4e", 0.1632, 0.6351, 0.3374], ["P", "4e", 0.3774, 0.0155, 0.6974], ["O", "4e", 0.004, 0.0494, 0.1617], ["O", "4e", 0.1234, 0.7212, 0.221], ["O", "4e", 0.1803, 0.0576, 0.612], ["O", "4e", 0.2428, 0.705, 0.4632], ["O", "4e", 0.346, 0.5451, 0.3287], ["O", "4e", 0.4647, 0.586, 0.1304], ["O", "4e", 0.4804, 0.6204, 0.7565]], "relaxed_in": "r²SCAN", "before_relaxation": {"source": "a measured one from the Crystallography Open Database", "space_group": "P2_1/c", "cell": {"a": 7.078, "b": 10.824, "c": 10.713, "beta": 105.62}, "sites": [["Cs", "4e", 0.2503, 0.1731, 0.004], ["Li", "4e", 0.3338, 0.7401, 0.6406], ["Ba", "4e", 0.1933, 0.5568, 0.8774], ["P", "4e", 0.1615, 0.6356, 0.3366], ["P", "4e", 0.3778, 0.0151, 0.6975], ["O", "4e", 0.0055, 0.0502, 0.1612], ["O", "4e", 0.1196, 0.7211, 0.2201], ["O", "4e", 0.1818, 0.0581, 0.6115], ["O", "4e", 0.2418, 0.7062, 0.4611], ["O", "4e", 0.3441, 0.5459, 0.3274], ["O", "4e", 0.4655, 0.5857, 0.1299], ["O", "4e", 0.4792, 0.6194, 0.7553]]}}, "values": {"formation_energy_eV_per_atom": -2.745, "energy_above_hull_meV_per_atom": 0, "cohesive_energy_eV_per_atom": 5.32, "band_gap_eV": 5.66, "gap_is_direct": true, "least_direct_gap_eV": 5.66, "density_g_per_cm3": 3.76, "volume_Å3_per_atom": 16.58, "magnetic_order": "none", "dimensions_of_bonding": 3, "is_polar": false, "nearest_neighbours_Å": {"P–O": 1.51, "Li–O": 1.89, "Ba–O": 2.62, "Cs–O": 3.03}, "neighbours": {"Cs": "11 O at 3.03 to 3.85 Å and 1 Li at 3.78 Å [2 more O at 4.02 to 4.12 Å]", "Li": "4 O at 1.89 to 2.10 Å [LiO₄ tetrahedron, uneven bonds, angles 100 to 120°]", "Ba": "8 O at 2.62 to 2.90 Å", "P1 and P2": "4 O at 1.51 to 1.65 Å", "O1": "1 P at 1.51 Å, 1 Ba at 2.62 Å and 2 Cs at 3.03 and 3.23 Å", "O2 and O7": "1 P at 1.51 to 1.52 Å, 1 Li at 1.90 to 1.97 Å, 1 Ba at 2.78 to 2.89 Å and 1 Cs at 3.26 to 3.56 Å", "O3": "1 P at 1.52 Å, 2 Ba at 2.70 and 2.83 Å and 1 Cs at 3.22 Å", "O4": "1 P at 1.52 Å, 1 Li at 1.89 Å, 1 Ba at 2.72 Å and 2 Cs at 3.57 and 3.61 Å", "O5": "2 P at 1.62 and 1.65 Å (126° apart) and 2 Cs at 3.21 and 3.27 Å", "O6": "1 P at 1.53 Å, 1 Li at 2.10 Å, 2 Ba at 2.88 and 2.90 Å and 1 Cs at 3.84 Å"}, "shortest_distances_of_other_pairs_Å": {"Li–Ba": 3.49, "Cs–P": 3.76}, "lowest_mixture_of_other_formulas": [{"formula": "Cs2BaP2O7", "space_group": "P2_1/c", "share_of_atoms": 0.333, "formation_energy_eV_per_atom": -2.706, "structure_is_from": "the Materials Project"}, {"formula": "Ba2P2O7", "space_group": "Pnma", "share_of_atoms": 0.306, "formation_energy_eV_per_atom": -3.018, "structure_is_from": "the Materials Project"}, {"formula": "Li3PO4", "space_group": "Pmn2_1", "share_of_atoms": 0.222, "formation_energy_eV_per_atom": -2.588, "structure_is_from": "the Materials Project"}, {"formula": "CsPO3", "space_group": "P2_1/c", "share_of_atoms": 0.139, "formation_energy_eV_per_atom": -2.452, "structure_is_from": "the Materials Project"}], "energy_above_that_mixture_meV_per_atom": -5}, "measured": ["Measured at an unlisted temperature: a = 7.078 Å, b = 10.824 Å, c = 10.713 Å and β = 105.62° (Li et al., Dalton Transactions, 2016; COD 7037900). The relaxed volume is 0.7% larger. In the measured cell, the relaxed fractional coordinates put every atom within 0.03 Å of its measured place.", "Measured: volume 16.47 Å³/atom (296 K, diffraction)."], "notes_on_the_results": {"notes": ["Through its 4 O, Li shares edges with 2 Ba, and corners with 1 Ba and 4 P. Through its 8 O, Ba shares edges with 2 Li, 2 Ba and 3 P, and corners with 1 Li and 2 P. Through its 4 O, P1 shares an edge with 1 Ba, and corners with 2 Li, 1 Ba and 1 P (P–O–P 126°). Through its 4 O, P2 shares edges with 2 Ba, and corners with 2 Li, 1 Ba and 1 P (P–O–P 126°). That count leaves out Cs.", "The formation energy is relative to bcc Cs, bcc Li, bcc Ba, black P (measured enthalpies usually start from red P or else from white P, which lies higher) and O₂ molecules.", "The relaxed crystal is itself among the listed phases, one from the Materials Project, and the Materials Project or the COD lists a sample in its space group.", "No moments survive from a start with parallel spins.", "The band gap is direct, at Γ."]}, "run_times": {"relaxation_and_ground_state": ["The learned potential PET-MAD, first guess at the structure, which DFT may not use (48 atoms): 24 s on 4 vCPUs (AMD EPYC).", "r²SCAN single point, 2 runs (48 atoms): 17 s (16 k-points, spin-polarised) and 22 s (48 k-points) on 16 vCPUs (AMD EPYC).", "r²SCAN relaxation (48 atoms, 16 k-points, 7 steps): 22 s on 16 vCPUs (AMD EPYC).", "r²SCAN single point with band energies, 2 runs (48 atoms, 16 k-points): 13 s (bands at 5 k-points) and 40 s (bands at 62 k-points) on 16 vCPUs (AMD EPYC).", "Together these used 32 vCPU-minutes."]}}